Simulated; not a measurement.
{"formula": "ZnMoN2", "space_group": "P6_3mc", "property": "piezoelectric response", "method": {"name": "r²SCAN, from the Berry phases and stresses of strained cells, the Born charges and the vibrations at Γ, at 0 K", "program": "dft", "known_error": "In our tests of r²SCAN on three crystals like wurtzite, d₃₃ was 2 to 20% from the measured one, and a soft crystal's coefficients, or those whose electrons' and atoms' parts largely cancel, can be much further off."}, "notes": ["The coefficients are the independent ones of one domain, in Voigt's notation, with x along a and y in the plane of a and b. e is for a held strain, and d for a free crystal."], "caution": "Some of these results are doubtful; see the notes after them.", "structure": {"cell": {"a": 2.915, "c": 11.409}, "sites": [["Zn", "2b", "1/3", "2/3", 0], ["Mo", "2b", "1/3", "2/3", 0.2294], ["N", "2b", "1/3", "2/3", 0.6125], ["N", "2b", "1/3", "2/3", 0.8355]], "relaxed_in": "r²SCAN", "starting_structure": "a calculated one from the Materials Project"}, "values": {"largest_longitudinal_e_C_per_m2": null, "largest_longitudinal_d_pC_per_N": null, "largest_shear_d_pC_per_N": null, "size_of_hydrostatic_d_pC_per_N": null, "largest_longitudinal_g_mV_m_per_N": null, "largest_thickness_coupling_k2_percent": null, "largest_shear_thickness_coupling_k2_percent": null, "largest_clamped_film_e31f_C_per_m2": null, "largest_harvesting_figure_GPa": null, "e_C_per_m2": null, "d_pC_per_N": null}, "ground_state": {"method": "r²SCAN", "program": "dft", "energy_above_hull_meV_per_atom": 8, "magnetic_order": "none"}, "notes_on_the_results": {"notes": ["The numbers that follow are only as calculated, and are too unsure to count as results. In r²SCAN the gap is only 0.07 eV, which is too small for us to rely on the response to a field.", "Piezoelectric stress coefficients, with x along a and y in the plane of a and b: e₁₅ = 0.46, e₃₁ = −0.10 and e₃₃ = −0.71 C/m². Strain coefficients, for a free crystal, as calculated but too unsure to count: d₁₅ = 6.5, d₃₁ = 0.0 and d₃₃ = −1.1 pC/N.", "Elastic constants, with the atoms free and no field: C₁₁ = 455, C₁₂ = 150, C₁₃ = 112, C₃₃ = 674 and C₄₄ = 71.6 GPa.", "The longitudinal e is largest in size along c, at −0.71 C/m². Of that, +0.13 comes from the electrons with the atoms held, and −0.84 from the atoms' shifts, to which the vibration at 651 cm⁻¹ (88% N and 11% Mo, by kinetic energy) gives −0.60.", "A plate's most nearly longitudinal thickness vibration has a coupling k² of up to 0.7%, with the plate's normal along c. Along it, the static permittivity with the cell held is 12.7, and the stiffness against stretching is 674 GPa. A shear thickness vibration's k² is up to 1.4%, with the normal along any direction normal to c.", "In a film that its substrate holds in the plane, the transverse coefficient e₃₁,f, which is the charge on its faces for a stretch in the plane, is up to 0.87 C/m² in size, with the film's normal along any direction 70° from c. The harvesting figure e₃₁,f²/ε is up to 3.9 GPa, with the normal along any direction 68° from c, where the film's relative permittivity is 21.9.", "In size, the largest longitudinal d is 2.3 pC/N, along any direction 58° from c. The largest voltage coefficient g of a plate with electrodes on its faces, which is d over the free crystal's permittivity, both along its normal, is 13.0 mV m/N, along any direction 54° from c. The largest shear coefficient of any cut is 6.5 pC/N in size, with the field along any direction normal to c, and the shear in a plane that contains the field. The hydrostatic coefficient, which is the polarisation that an equal pressure on all sides gives, is 1.0 pC/N in size. For a field along the polar axis, in whichever sense gives the larger result, the least of the three principal strain coefficients is 0.0 pC/N. That is no further from zero than its error of 0.8 pC/N, so its sign isn't settled.", "The remaining notes are on the crystal's structure and ground state.", "In r²SCAN, a gap as narrow as this crystal's is often half the real one, or less."]}, "run_times": {"this_property": ["r²SCAN DFPT Γ-point phonons, permittivity and Born charges with their ground state (8 atoms, 363 k-points, 576-point k-mesh for the field's response in a reduced basis): 71 s on 16 vCPUs (AMD EPYC).", "r²SCAN single point with Berry-phase polarisation, 5 runs (8 atoms, 363 k-points): 11 to 45 s each on 4 vCPUs, summing to 1.8 min.", "Together these used 26 vCPU-minutes."]}}